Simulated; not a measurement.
{"formula": "Sc2MnPd9", "space_group": "P4/mmm", "property": "altermagnetism and spin splitting", "method": {"name": "r²SCAN", "program": "dft", "known_error": "Its classing of a given order agreed with a second analysis for all 137 antiferromagnets in our tests, so it is as sure as the calculated order and structure."}, "notes": ["The remaining notes are on the crystal's structure and ground state.", "r²SCAN can give a metal moments that are too large, or that the real one lacks, and can choose the wrong order."], "caution": "The crystal's structure or ground state is in some doubt; see the notes after the results.", "structure": {"cell": {"a": 3.949, "c": 11.871}, "sites": [["Sc", "2g", 0, 0, 0.3304], ["Mn", "1a", 0, 0, 0], ["Pd", "1c", 0.5, 0.5, 0], ["Pd", "2e", 0, 0.5, 0.5], ["Pd", "2h", 0.5, 0.5, 0.3322], ["Pd", "4i", 0, 0.5, 0.1632]], "relaxed_in": "r²SCAN", "starting_structure": "a calculated one from the Alexandria database"}, "values": {"is_altermagnet": false, "largest_spin_moment_within_a_sphere_μB": 4.21}, "ground_state": {"method": "r²SCAN", "program": "dft", "energy_above_hull_meV_per_atom": 8, "magnetic_order": "antiferromagnetic", "kind_of_order_is_decided_in_this_method": false}, "notes_on_the_results": {"notes": ["In the calculated order, spins are parallel out to 11.85 Å, and opposed in all of the Mn–Mn pairs at 11.87 Å and in none at 12.49 Å. The real crystal's pattern can be another.", "It isn't an altermagnet, since a translation takes one spin's atoms to the other's, which makes the two spins' bands the same at every k-point. None of the orders that were searched is one.", "The remaining notes are on the crystal's structure and ground state.", "The magnetic order is undecided, since the lowest states are too close to rank with confidence."]}}